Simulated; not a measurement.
{"material": "amorphous La₅₄Hf₄₆ oxynitride with 15% N", "nominal_atomic_percent": {"Hf": 17.63, "La": 20.7, "N": 9.25, "O": 52.42}, "how_its_cells_were_made": "The learned potential PET-MAD-S 1.6 cooled 6 melts of about 100 atoms (starting temperature 4400 to 4500 K) at 97 to 99 K/ps, with its pressure corrected to DFT's, to 45% of their starting temperature, and then to 300 K in a few ps. VASP, in r²SCAN+rVV10 without spin, then relaxed each glass's atoms and volume at 0 K. Springs kept the hot anions from pairing. So fast a quench leaves more disorder than a real glass has, and the composition may really crystallise or unmix.", "cell": "Number 5 of 6. One cell's values scatter about the glass's.", "atoms_in_the_cell": {"Hf": 17, "La": 21, "N": 9, "O": 52}, "structure": {"method": "A learned potential's quench, last relaxed in r²SCAN+rVV10 by our DFT code.", "cubic_cell_side_angstrom": 11.328, "positions_angstrom": {"Hf": [[0.94, 4.31, 6.04], [9.05, 4.21, 5.0], [1.77, 3.65, 0.39], [7.65, 4.15, 10.23], [2.68, 2.89, 3.3], [0.0, 9.15, 1.91], [1.13, 7.29, 7.28], [4.68, 7.98, 6.17], [2.02, 0.07, 0.98], [11.18, 4.79, 2.57], [7.99, 10.29, 1.03], [1.47, 1.49, 8.81], [10.38, 1.28, 6.92], [10.64, 7.1, 4.41], [8.18, 4.28, 1.95], [9.94, 9.93, 5.38], [0.08, 4.6, 9.07]], "La": [[5.18, 1.69, 10.46], [5.35, 4.79, 4.92], [5.88, 7.46, 9.57], [6.64, 10.54, 5.44], [6.31, 1.48, 2.65], [10.87, 9.62, 9.18], [3.89, 1.49, 6.26], [8.74, 6.83, 7.34], [4.95, 5.03, 1.12], [9.75, 1.68, 10.92], [2.5, 7.08, 3.21], [2.26, 7.49, 10.99], [3.51, 10.02, 8.4], [9.17, 7.29, 10.95], [1.91, 10.39, 4.98], [4.79, 9.52, 1.18], [6.99, 2.55, 7.32], [10.13, 1.3, 3.28], [3.85, 4.61, 8.56], [7.45, 7.6, 3.13], [7.43, 10.65, 9.02]], "N": [[2.14, 9.43, 1.72], [1.61, 5.34, 7.7], [11.17, 0.28, 5.39], [1.99, 4.69, 2.2], [0.4, 2.87, 7.45], [10.16, 3.64, 1.35], [6.86, 3.16, 0.72], [0.05, 9.03, 4.04], [9.38, 5.63, 3.4]], "O": [[4.16, 7.2, 1.64], [10.68, 6.49, 8.79], [8.51, 0.83, 1.62], [4.22, 6.09, 10.36], [8.12, 2.98, 3.55], [9.57, 3.94, 9.64], [6.43, 11.08, 11.18], [2.66, 8.37, 6.5], [7.66, 5.92, 9.2], [7.51, 4.86, 6.01], [9.06, 2.46, 6.07], [4.09, 8.95, 10.34], [2.76, 1.05, 4.09], [1.19, 5.28, 10.64], [1.07, 6.39, 5.18], [7.01, 8.46, 0.3], [4.11, 6.67, 4.72], [10.86, 8.5, 6.85], [3.62, 3.43, 11.21], [9.22, 8.8, 1.8], [2.01, 0.15, 7.33], [6.01, 1.38, 5.05], [8.9, 10.93, 7.01], [3.3, 2.21, 8.7], [0.16, 6.92, 2.43], [11.19, 3.56, 4.23], [4.29, 10.21, 5.75], [0.66, 2.74, 10.26], [3.99, 0.49, 1.08], [6.54, 10.24, 2.63], [1.64, 8.41, 8.9], [2.64, 3.65, 5.17], [11.31, 8.43, 11.26], [5.61, 0.63, 8.02], [10.83, 0.61, 8.82], [5.96, 3.7, 9.29], [4.97, 3.48, 6.74], [9.18, 10.59, 10.72], [6.59, 5.43, 2.89], [1.63, 2.01, 1.68], [6.27, 8.25, 4.99], [10.29, 5.41, 6.1], [4.57, 3.29, 3.01], [8.62, 8.54, 8.98], [1.87, 0.02, 10.3], [7.82, 5.62, 0.42], [8.71, 10.88, 4.17], [5.72, 9.05, 7.79], [8.95, 8.02, 5.07], [4.98, 6.45, 7.4], [7.88, 1.86, 9.46], [11.29, 11.18, 1.62]]}}, "density": {"method": "The volume that VASP's r²SCAN+rVV10 gave after the learned potential's quench.", "known_error": "It was 4% from the measured density (root mean square) in 45 oxide glasses and dense films.", "g_per_cm3": 7.89}, "thermal_conductivity": {"method": "Calculated by the harmonic theory of Allen and Feldman, in r²SCAN+rVV10 without spin, by our plane-wave PAW DFT code. That relaxed the cell's atoms again at its volume, to 0.003 eV/Å, and found its force constants by perturbation theory, at 500 eV and Γ. They were interpolated to 4×4×4 wavevectors, with the long-ranged forces of the Born charges. A mode's diffusivity sums its couplings to the others by the heat flux, and we gave that sum's delta function a Gaussian's standard deviation of 0.9 meV, which is four spacings of the lower half of the modes. The modes have Bose–Einstein statistics, and the structure is frozen at every temperature. Anharmonicity, the long free paths of sound waves, any electrons' heat and a film's interfaces are left out.", "known_error": "It usually reads low, and it failed its check on films. For about 55 bulk oxide glasses at room temperature, it gave a median 0.8 of the measured value, and 0.65 to 1.1 for eight in ten. About a quarter of those were measured as diffusivities, which we multiplied by our own heat capacities. For 19 oxide and nitride films the median was 0.8 too, but that range was 0.5 to 1.6, and it predicted the changes between one laboratory's films no better than assuming none. In–Zn and In–Ga–Zn oxides read 0.45 to 0.75, and no oxide of Hf or Zr could be checked. Other temperatures are nearly unchecked, and the cold values can be much lower still, as Si₃N₄'s was at 100 K.", "cautions": ["Some of these results are doubtful; see the notes after them."], "at_300_k_w_per_m_k": 0.824, "along_x_y_and_z_at_300_k_w_per_m_k": [0.814, 0.832, 0.826], "by_temperature_w_per_m_k": {"100 K": 0.464, "150 K": 0.61, "200 K": 0.71, "250 K": 0.778, "300 K": 0.824, "400 K": 0.879, "500 K": 0.908, "600 K": 0.925}, "notes_on_the_results": {"cautions": ["In this cell, some interpolated modes away from Γ are imaginary, and are left out."]}}, "dielectric_response": {"method": "Perturbation theory in r²SCAN+rVV10 by our DFT code, on a shifted 2×2×2 mesh, with the ions' part from the harmonic modes at Γ. One soft mode can dominate that part in a cell.", "known_error": "These weren't themselves checked against measurements. In 356 oxide cells both constants were a median 2% above those of a method in VASP, whose static constant erred by about 25% against measured oxides. That one was 1.6 to 1.8 times too high for five of nine films with much La or Zr, and only 0.4 to 0.6 of the four highest measured constants, those of Nb₂O₅, SrTa₂O₆, LaLuO₃ and a bismuth borate.", "electronic_dielectric_constant": 4.84, "static_dielectric_constant": 35.2, "mean_born_charges_e": {"Hf": 4.66, "La": 4.24, "N": -3.21, "O": -2.68}}, "run_times": ["r²SCAN+rVV10 relaxation, perturbation theory with a field and Allen–Feldman sums in our DFT code (99 atoms): 739 s on 16 vCPUs (AMD EPYC)."]}